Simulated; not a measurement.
{"formula": "ZrAuZn2", "space_group": "Cmcm", "property": "optical response and colour of a metal", "method": {"name": "r²SCAN", "program": "dft", "known_error": "In our tests on 21 metals, its reflectance near 633 nm missed the measured one by 4 percentage points in the median, but by 19 to 28 in copper, TiN and AuAl₂, and in an earlier test by 38 in VN."}, "notes": ["The spectrum is that of independent particles, without local fields or spin–orbit coupling. The free electrons' damping isn't calculated, but taken as 0.1 eV. The transitions between bands are smeared by 0.1 eV, and their lifetimes, which would smooth peaks and dips, are left out.", "A reflectance is a flat surface's at normal incidence, and the colour is that of its mirror reflection in daylight. They and ε are means over polarisations. The film is free-standing and has that mean ε, and the sunlight is AM1.5G. The sphere is far smaller than the wavelength, and a value for a range is a mean over photon energy. The dip is the lowest clear local minimum from 390 to 750 nm, and its place is only rough.", "r²SCAN puts the filled d bands of Au too high, so any transitions from them begin too low, in a true metal by some tenths of an eV.", "The lowest plasmon is taken as the first energy at which ε₁ rises through zero with an ε₂ under 2, or under 5 if that zero is sharp. The strongest peak of energy loss can lie far higher. Over 8 eV ε₁ often grazes zero, so the plasmon can be many eV wide, and another zero could have counted. Its energy hasn't been tested against measurement."], "values": {"unscreened_plasma_energy_of_free_electrons_eV": 3.97, "least_unscreened_plasma_energy_over_polarisations_eV": 3.33, "polarisation_of_plasmon_and_onset": "along a", "lowest_plasmon_eV": 13.79, "interband_onset_eV": null, "reflectance_percent": {"450 nm": 54, "550 nm": 56, "633 nm": 56, "650 nm": 54}, "permittivity_at_633_nm": {"ε1": 1.5, "ε2": 24}, "dip_in_reflectance": {"wavelength_nm": 670, "reflectance_percent": 53}, "interband_ε2": {"0.5 eV": 40, "0.75 eV": 33, "1 eV": 35, "1.25 eV": 30, "1.5 eV": 25, "2 eV": 24, "3 eV": 13, "5 eV": 11}, "colour_CIELAB": {"L*": 79, "a*": 0, "b*": 2, "C*": 2}, "sunlight_absorbed_by_an_opaque_piece_percent": 42, "daylight_through_a_10_nm_film_percent": 22, "width_of_hyperbolic_range_eV": 0.0, "absorption_of_a_small_sphere_in_water_um2_per_um3": {"400 to 700 nm": 15, "700 to 1350 nm": 5.1}, "mean_interband_ε2_from_800_to_2500_nm": 32}, "structure": {"cell": {"a": 4.319, "b": 9.845, "c": 6.377}, "sites": [["Zr", "4c", 0, 0.0864, 0.25], ["Au", "4c", 0, 0.7952, 0.25], ["Zn", "8f", 0, 0.3805, 0.0531]], "relaxed_in": "r²SCAN", "starting_structure": "a calculated one from the Alexandria database"}, "ground_state": {"method": "r²SCAN", "program": "dft", "energy_above_hull_meV_per_atom": 0, "magnetic_order": "none"}, "notes_on_the_results": {"notes": ["The free electrons' plasma energy is 3.97 eV (4.5 along a, 4.0 along b and 3.3 along c). The plasmon is given for light polarised along a, where the crystal conducts best. That polarisation's ε₁ first rises through zero at 1.84 eV, but with an ε₂ of 17 that is too damped to count as a plasmon. The lowest zero that is sharp, or has little loss, is the plasmon at 13.79 eV.", "Up to 8 eV, the mean ε₂ of the transitions between bands has a local peak of 11 at 4.7 eV. For light polarised along a, the ε₂ of the transitions between bands is already over 1 at 0.3 eV, the lowest energy that is looked at, so no onset is given. A clear window, in which it stays under 1 just above the plasmon, is looked for only where the plasmon lies under 5 eV.", "At 633 nm, by axis, ε is 0.57 + 20i along a, −5.2 + 31i along b and 9.0 + 21i along c. Depending on the polarisation, it reflects 53% along a, 64% along b and 50% along c, a contrast of 14 points.", "Between 0.5 and 5 eV, a small sphere of it in water absorbs with its most prominent peak at 3.77 eV, where its cross-section for each volume is 44 μm² per μm³ and ε is −0.34 + 5.3i for the polarisation that absorbs most. The sphere's plasmon needs ε₁ near −3.5 and a small ε₂.", "From 0.55 eV to 2.70 eV, ε₁ is negative for one polarisation and positive for another, and that is the widest of several such stretches. But to count as hyperbolic it has to be larger in size than ε₂ in both, and no such range is 0.05 eV wide. Within that stretch it comes nearest at 0.76 eV, where ε is −14 + 36i along a, −1.8 + 42i along b and 12 + 33i along c."]}, "run_times": {"this_property": ["r²SCAN single point with independent-particle optics (8 atoms, 480 k-points, 240-point k-mesh for the optics, 107 bands, k·p interpolation between the k-points): 2.3 min on 4 vCPUs (Intel Xeon)."]}}